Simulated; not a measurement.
{"material": "amorphous Ti₀.₆Ta₀.₄O₂.₂ on Si", "family": "amorphous insulators on silicon, germanium and other cubic channels", "design": {"channel": "Si", "host": "Ti", "guest": "Ta", "share": 0.4, "nitrogen": 0}, "what": "one periodic stack of amorphous Ti₀.₆Ta₀.₄O₂.₂ and Si(001), with two interfaces", "formula": "Ta14Ti21O93Si88", "method": "A stack is periodic, with two abrupt interfaces on Si(001), and has no native oxide, interlayer, hydrogen or fixed charge. The insulator has just enough extra anions to take the electrons of the faces' cut bonds. The insulator was melted and quenched between the faces by the learned potential PET-MAD, with every mass set to 25 u, under restraints that keep the channel whole, its back bonds free of anions, the anions apart and the film unpolarised. Then r²SCAN relaxed it for up to about eight steps at one k-point, with the channel's inner planes held, and lined up the two sides by the potentials at their atoms. The insulator's edges are medians over 6 cells of the glass alone, which PET-MAD quenched and r²SCAN relaxed. They are from PBE0 with 1/ε∞ of exact exchange, in one snapshot of PET-MAD's zero-point and 300 K vibrations. The channel's edges are HSE06's at r²SCAN's lattice, with the valence edge raised as spin–orbit coupling raises r²SCAN's. The code is our DFT code, but for the channel's lattice and spin–orbit shift and the glass's ε∞, which are VASP's.", "check_against_measurements": {"summary": "This method failed its check, against internal photoemission from one group on 12 channels and photoemission from seven groups on silicon. Between channels, a change in the insulator's conduction edge over the channel's valence edge was 0.68 eV off (root mean square), where 0.5 was allowed and predicting no change gives 0.70. A change of insulator was 0.69 eV off for electrons, against 0.64, and 0.87 for holes, against 0.92. Without silica, both were about twice as far off as predicting no change. Against internal photoemission, the conduction edges of insulators other than silica lay 0.5 eV too low on silicon, on average, and 0.5 eV too high on germanium. Barriers for holes were 0.7 eV too high on average, and Al₂O₃'s and HfO₂'s on silicon 0.9 to 2.3 eV too high. Nine of the alloy channels weren't compared, SiGe among them. The channel's gap, which the barrier for electrons subtracts, is unchecked, as are the density, the permittivity and the bonds.", "properties": {}}, "caveats": ["The potential feels no long-range field, and it sets where the ions near the interface end up, and so the interface's dipole. Melting eight pairs again in r²SCAN moved their mean barriers by up to 0.7 eV, and the standard errors leave that out.", "A stack has a gap if r²SCAN gives it over 0.3 eV at its one k-point. The others are averaged in, and the mean is unsound if they are the majority.", "By our own rule, a cell is partly crystallised if its cations' strongest Bragg peak is over half a perfect crystal's. Glassy ones have 0.15 to 0.4 of it, and some lie between.", "The hybrid's gaps of these glasses can miss those of real films by about 2 eV either way. Silica's is 9.9 eV against a measured 8.9 (Afanas'ev and Stesmans, 2000)."], "against_photoemission": "This very pair wasn't compared. In the check's TiO₂ on Si, the barrier for holes is 1.13 eV above one group's measured value. This design may miss by another amount.", "this_stack": {"electron_barrier_ev": null, "hole_barrier_ev": null, "r2scan_gap_at_one_k_point_ev": 0.115}, "mean_of_all_stacks": {"electron_barrier_ev": null, "hole_barrier_ev": null, "percent_with_a_gap": 40.0}, "partly_crystallised": false, "strongest_bragg_peak_of_the_cations": 0.278, "mean_atom_of_the_channel_faces": {"bonds_to_insulator_anions": 2.0, "bonds_to_insulator_cations": 0.0, "bonds_along_the_face": 0.0, "share_with_under_four_bonds": 0.0}, "largest_force_left_ev_angstrom": 0.057, "quench_ps": 13.8, "structure_from_learned_potential": {"lattice_angstrom": [[10.88, 0.0, 0.0], [0.0, 10.88, 0.0], [0.0, 0.0, 32.229]], "sites_fractional": [["Si", 0.0149, 0.0138, 0.4269], ["Si", 0.2134, 0.2313, 0.4256], ["Si", 0.0271, 0.5099, 0.4228], ["Si", 0.2186, 0.7296, 0.4224], ["Si", 0.5168, 0.0228, 0.4261], ["Si", 0.7184, 0.2337, 0.4251], ["Si", 0.5115, 0.5241, 0.43], ["Si", 0.7271, 0.7233, 0.4243], ["Si", 0.1253, 0.3721, 0.3777], ["Si", 0.3699, 0.1278, 0.3846], ["Si", 0.1165, 0.8745, 0.3807], ["Si", 0.3708, 0.6242, 0.3831], ["Si", 0.6134, 0.3774, 0.3837], ["Si", 0.8701, 0.1252, 0.3846], ["Si", 0.6231, 0.8753, 0.3833], ["Si", 0.8728, 0.6165, 0.3829], ["Si", 0.994, 0.2472, 0.3385], ["Si", 0.2494, 0.9992, 0.3397], ["Si", 0.9935, 0.7469, 0.3388], ["Si", 0.2532, 0.4989, 0.3379], ["Si", 0.4938, 0.2505, 0.3397], ["Si", 0.75, 0.9986, 0.3398], ["Si", 0.4975, 0.7501, 0.3398], ["Si", 0.7465, 0.4953, 0.3396], ["Si", 0.125, 0.125, 0.2954], ["Si", 0.375, 0.375, 0.2954], ["Si", 0.125, 0.625, 0.2954], ["Si", 0.375, 0.875, 0.2954], ["Si", 0.625, 0.125, 0.2954], ["Si", 0.875, 0.375, 0.2954], ["Si", 0.625, 0.625, 0.2954], ["Si", 0.875, 0.875, 0.2954], ["Si", 0.0, 0.0, 0.2532], ["Si", 0.25, 0.25, 0.2532], ["Si", 0.0, 0.5, 0.2532], ["Si", 0.25, 0.75, 0.2532], ["Si", 0.5, 0.0, 0.2532], ["Si", 0.75, 0.25, 0.2532], ["Si", 0.5, 0.5, 0.2532], ["Si", 0.75, 0.75, 0.2532], ["Si", 0.125, 0.375, 0.211], ["Si", 0.375, 0.125, 0.211], ["Si", 0.125, 0.875, 0.211], ["Si", 0.375, 0.625, 0.211], ["Si", 0.625, 0.375, 0.211], ["Si", 0.875, 0.125, 0.211], ["Si", 0.625, 0.875, 0.211], ["Si", 0.875, 0.625, 0.211], ["Si", 0.0, 0.25, 0.1688], ["Si", 0.25, 0.0, 0.1688], ["Si", 0.0, 0.75, 0.1688], ["Si", 0.25, 0.5, 0.1688], ["Si", 0.5, 0.25, 0.1688], ["Si", 0.75, 0.0, 0.1688], ["Si", 0.5, 0.75, 0.1688], ["Si", 0.75, 0.5, 0.1688], ["Si", 0.125, 0.125, 0.1266], ["Si", 0.375, 0.375, 0.1266], ["Si", 0.125, 0.625, 0.1266], ["Si", 0.375, 0.875, 0.1266], ["Si", 0.625, 0.125, 0.1266], ["Si", 0.875, 0.375, 0.1266], ["Si", 0.625, 0.625, 0.1266], ["Si", 0.875, 0.875, 0.1266], ["Si", 0.0047, 0.9992, 0.0853], ["Si", 0.2484, 0.2509, 0.0856], ["Si", 0.0005, 0.4986, 0.0841], ["Si", 0.2522, 0.7507, 0.0833], ["Si", 0.5004, 0.9991, 0.0849], ["Si", 0.7517, 0.2508, 0.084], ["Si", 0.5, 0.5024, 0.084], ["Si", 0.7502, 0.7489, 0.0861], ["Si", 0.1265, 0.3752, 0.0422], ["Si", 0.3752, 0.1262, 0.0451], ["Si", 0.1364, 0.8845, 0.0416], ["Si", 0.3793, 0.6303, 0.0402], ["Si", 0.6296, 0.3792, 0.0424], ["Si", 0.8824, 0.1262, 0.0441], ["Si", 0.628, 0.8748, 0.0445], ["Si", 0.8756, 0.6266, 0.0439], ["Si", 0.0262, 0.2263, 0.0012], ["Si", 0.2457, 0.0289, 0.9967], ["Si", 0.9827, 0.777, 0.007], ["Si", 0.2743, 0.4779, 0.0019], ["Si", 0.4802, 0.2696, 0.0055], ["Si", 0.7752, 0.9799, 0.0056], ["Si", 0.528, 0.7393, 0.9991], ["Si", 0.7316, 0.5272, 0.0009], ["O", 0.1675, 0.7848, 0.7313], ["O", 0.9826, 0.7206, 0.5316], ["O", 0.5184, 0.2036, 0.9628], ["O", 0.853, 0.4891, 0.5384], ["O", 0.2164, 0.2168, 0.715], ["O", 0.9661, 0.3711, 0.7748], ["Ti", 0.1657, 0.6627, 0.9328], ["O", 0.2019, 0.9859, 0.7809], ["O", 0.8801, 0.6339, 0.8418], ["Ti", 0.3523, 0.8183, 0.7288], ["Ta", 0.7144, 0.4366, 0.9045], ["O", 0.1974, 0.2588, 0.8076], ["Ta", 0.7549, 0.2301, 0.833], ["O", 0.79, 0.7672, 0.4676], ["O", 0.588, 0.2707, 0.852], ["O", 0.759, 0.3062, 0.4671], ["Ti", 0.2442, 0.0882, 0.6787], ["O", 0.3061, 0.9416, 0.8588], ["O", 0.6842, 0.6004, 0.892], ["O", 0.6285, 0.631, 0.9884], ["Ta", 0.7328, 0.9986, 0.9043], ["O", 0.0731, 0.4361, 0.8543], ["O", 0.4854, 0.8118, 0.9575], ["Ta", 0.9514, 0.489, 0.8198], ["O", 0.6285, 0.0307, 0.6022], ["O", 0.6516, 0.514, 0.6341], ["O", 0.9347, 0.8645, 0.7558], ["O", 0.5412, 0.6156, 0.8246], ["O", 0.1026, 0.6627, 0.8837], ["Ti", 0.1052, 0.6141, 0.7262], ["O", 0.047, 0.7171, 0.9668], ["O", 0.4121, 0.6465, 0.6238], ["O", 0.6188, 0.6275, 0.4385], ["O", 0.2438, 0.5825, 0.6833], ["O", 0.3579, 0.4559, 0.5733], ["Ti", 0.8922, 0.838, 0.5042], ["O", 0.1259, 0.6131, 0.6028], ["O", 0.2736, 0.7825, 0.9144], ["O", 0.0974, 0.0039, 0.687], ["O", 0.1033, 0.4834, 0.5362], ["O", 0.456, 0.9705, 0.4677], ["Ti", 0.9185, 0.766, 0.8055], ["O", 0.9682, 0.9528, 0.4704], ["Ta", 0.2677, 0.549, 0.6239], ["Ta", 0.3728, 0.8624, 0.5075], ["O", 0.7764, 0.2571, 0.9036], ["O", 0.8773, 0.8751, 0.993], ["O", 0.4366, 0.1355, 0.7926], ["Ta", 0.1093, 0.2763, 0.7587], ["O", 0.1167, 0.12, 0.4376], ["Ti", 0.4447, 0.5495, 0.5307], ["O", 0.5992, 0.5891, 0.5499], ["Ti", 0.6489, 0.884, 0.5746], ["O", 0.7948, 0.8869, 0.546], ["Ti", 0.8225, 0.558, 0.6683], ["Ti", 0.0954, 0.346, 0.5046], ["O", 0.2506, 0.3784, 0.636], ["Ta", 0.6459, 0.7312, 0.8542], ["O", 0.3668, 0.6873, 0.5292], ["Ti", 0.5217, 0.266, 0.7719], ["O", 0.3489, 0.238, 0.888], ["O", 0.3541, 0.6287, 0.7548], ["Ta", 0.0716, 0.9559, 0.7424], ["O", 0.1861, 0.2579, 0.552], ["Ta", 0.3049, 0.2755, 0.5889], ["O", 0.4886, 0.5005, 0.6899], ["O", 0.5589, 0.3941, 0.9193], ["O", 0.7389, 0.8355, 0.8987], ["Ta", 0.9578, 0.1986, 0.9029], ["Ti", 0.3501, 0.9944, 0.8055], ["Ti", 0.3892, 0.563, 0.8129], ["O", 0.2278, 0.3053, 0.4691], ["Ti", 0.1925, 0.7912, 0.8567], ["O", 0.457, 0.2187, 0.5639], ["O", 0.2902, 0.1412, 0.6276], ["O", 0.6103, 0.2604, 0.6369], ["O", 0.9616, 0.2561, 0.5227], ["O", 0.7851, 0.4704, 0.9569], ["O", 0.7272, 0.1632, 0.5376], ["O", 0.3177, 0.9936, 0.9542], ["O", 0.0114, 0.6194, 0.7795], ["O", 0.7336, 0.0639, 0.8485], ["O", 0.9117, 0.0362, 0.9105], ["O", 0.274, 0.9495, 0.5373], ["Ta", 0.5059, 0.2216, 0.9034], ["O", 0.749, 0.8057, 0.8144], ["O", 0.9287, 0.2142, 0.844], ["O", 0.2259, 0.5218, 0.9566], ["O", 0.5255, 0.8707, 0.5413], ["O", 0.4618, 0.4899, 0.4766], ["O", 0.1232, 0.2305, 0.8957], ["O", 0.6936, 0.2476, 0.7797], ["O", 0.5478, 0.0468, 0.902], ["O", 0.1327, 0.1259, 0.9881], ["O", 0.8683, 0.5795, 0.6103], ["O", 0.7972, 0.4154, 0.8459], ["O", 0.0203, 0.125, 0.7558], ["O", 0.7699, 0.4118, 0.693], ["Ti", 0.3514, 0.4925, 0.7253], ["O", 0.2703, 0.7976, 0.4626], ["Ti", 0.2182, 0.3288, 0.8591], ["O", 0.4237, 0.4146, 0.7749], ["O", 0.42, 0.8692, 0.7772], ["O", 0.1195, 0.6232, 0.4365], ["O", 0.7181, 0.6651, 0.6898], ["O", 0.1763, 0.4495, 0.7425], ["Ti", 0.8082, 0.3088, 0.5206], ["Ta", 0.6171, 0.1915, 0.582], ["Ta", 0.5614, 0.6683, 0.6565], ["O", 0.7174, 0.0305, 0.9627], ["O", 0.6949, 0.3574, 0.57], ["O", 0.0008, 0.4248, 0.4629], ["O", 0.5323, 0.2734, 0.7173], ["O", 0.3242, 0.4587, 0.852], ["O", 0.6344, 0.772, 0.618], ["O", 0.9778, 0.5931, 0.6943], ["Ti", 0.7257, 0.5195, 0.5772], ["O", 0.3776, 0.3734, 0.9937], ["O", 0.2829, 0.6932, 0.8267], ["O", 0.5126, 0.8191, 0.8736], ["O", 0.9608, 0.27, 0.9586], ["Ti", 0.6144, 0.3736, 0.6774], ["Ti", 0.4075, 0.8963, 0.9151], ["Ti", 0.9947, 0.5831, 0.5616], ["O", 0.336, 0.9682, 0.7024], ["O", 0.6222, 0.1245, 0.4388], ["O", 0.4772, 0.7614, 0.6971], ["O", 0.0416, 0.8403, 0.8327]]}, "structure_after_r2scan": {"lattice_angstrom": [[10.88, 0.0, 0.0], [0.0, 10.88, 0.0], [0.0, 0.0, 32.229]], "sites_fractional": [["Si", 0.0171, 0.0137, 0.423], ["Si", 0.2173, 0.2294, 0.4215], ["Si", 0.0308, 0.5094, 0.4195], ["Si", 0.2218, 0.7291, 0.4202], ["Si", 0.5213, 0.0233, 0.4226], ["Si", 0.7206, 0.2346, 0.4207], ["Si", 0.5143, 0.5226, 0.4247], ["Si", 0.7279, 0.7223, 0.4214], ["Si", 0.128, 0.3715, 0.3754], ["Si", 0.3727, 0.1261, 0.3826], ["Si", 0.119, 0.8733, 0.3791], ["Si", 0.3722, 0.625, 0.3812], ["Si", 0.6151, 0.3771, 0.3804], ["Si", 0.8716, 0.1249, 0.3827], ["Si", 0.6259, 0.8752, 0.3816], ["Si", 0.8742, 0.6155, 0.3818], ["Si", 0.9949, 0.2471, 0.3374], ["Si", 0.25, 0.9991, 0.3385], ["Si", 0.9942, 0.7464, 0.338], ["Si", 0.2543, 0.4999, 0.3366], ["Si", 0.4942, 0.2496, 0.338], ["Si", 0.7511, 0.9989, 0.3385], ["Si", 0.4988, 0.7508, 0.3386], ["Si", 0.7478, 0.4963, 0.3381], ["Si", 0.125, 0.125, 0.2954], ["Si", 0.375, 0.375, 0.2954], ["Si", 0.125, 0.625, 0.2954], ["Si", 0.375, 0.875, 0.2954], ["Si", 0.625, 0.125, 0.2954], ["Si", 0.875, 0.375, 0.2954], ["Si", 0.625, 0.625, 0.2954], ["Si", 0.875, 0.875, 0.2954], ["Si", 0.0, 0.0, 0.2532], ["Si", 0.25, 0.25, 0.2532], ["Si", 0.0, 0.5, 0.2532], ["Si", 0.25, 0.75, 0.2532], ["Si", 0.5, 0.0, 0.2532], ["Si", 0.75, 0.25, 0.2532], ["Si", 0.5, 0.5, 0.2532], ["Si", 0.75, 0.75, 0.2532], ["Si", 0.125, 0.375, 0.211], ["Si", 0.375, 0.125, 0.211], ["Si", 0.125, 0.875, 0.211], ["Si", 0.375, 0.625, 0.211], ["Si", 0.625, 0.375, 0.211], ["Si", 0.875, 0.125, 0.211], ["Si", 0.625, 0.875, 0.211], ["Si", 0.875, 0.625, 0.211], ["Si", 0.0, 0.25, 0.1688], ["Si", 0.25, 0.0, 0.1688], ["Si", 0.0, 0.75, 0.1688], ["Si", 0.25, 0.5, 0.1688], ["Si", 0.5, 0.25, 0.1688], ["Si", 0.75, 0.0, 0.1688], ["Si", 0.5, 0.75, 0.1688], ["Si", 0.75, 0.5, 0.1688], ["Si", 0.125, 0.125, 0.1266], ["Si", 0.375, 0.375, 0.1266], ["Si", 0.125, 0.625, 0.1266], ["Si", 0.375, 0.875, 0.1266], ["Si", 0.625, 0.125, 0.1266], ["Si", 0.875, 0.375, 0.1266], ["Si", 0.625, 0.625, 0.1266], ["Si", 0.875, 0.875, 0.1266], ["Si", 0.0049, 0.9993, 0.0848], ["Si", 0.2477, 0.2509, 0.0852], ["Si", 0.9995, 0.4989, 0.0834], ["Si", 0.2522, 0.7505, 0.0829], ["Si", 0.5005, 0.999, 0.0845], ["Si", 0.7513, 0.2513, 0.0831], ["Si", 0.5013, 0.5014, 0.0831], ["Si", 0.7505, 0.7484, 0.0848], ["Si", 0.1261, 0.3753, 0.0411], ["Si", 0.374, 0.1252, 0.0443], ["Si", 0.1354, 0.8827, 0.0405], ["Si", 0.3785, 0.6297, 0.039], ["Si", 0.6288, 0.3779, 0.0396], ["Si", 0.8827, 0.1262, 0.0427], ["Si", 0.6279, 0.8763, 0.0427], ["Si", 0.8757, 0.6254, 0.0413], ["Si", 0.0308, 0.2229, 0.0004], ["Si", 0.2461, 0.0259, 0.9958], ["Si", 0.9819, 0.7781, 0.0046], ["Si", 0.2718, 0.4792, 0.0003], ["Si", 0.4732, 0.2712, 0.0043], ["Si", 0.777, 0.9799, 0.0038], ["Si", 0.5286, 0.7373, 0.9982], ["Si", 0.7303, 0.5272, 0.9978], ["O", 0.1758, 0.7849, 0.7244], ["O", 0.9879, 0.7139, 0.5254], ["O", 0.5032, 0.1969, 0.9616], ["O", 0.8603, 0.4821, 0.5324], ["O", 0.223, 0.2183, 0.7099], ["O", 0.9707, 0.3715, 0.7683], ["Ti", 0.1641, 0.6647, 0.9301], ["O", 0.2151, 0.9836, 0.7745], ["O", 0.8823, 0.6379, 0.8339], ["Ti", 0.3597, 0.819, 0.7246], ["Ta", 0.7093, 0.4342, 0.9009], ["O", 0.2064, 0.2567, 0.802], ["Ta", 0.7672, 0.2354, 0.8313], ["O", 0.7901, 0.7685, 0.465], ["O", 0.6116, 0.2888, 0.8581], ["O", 0.7672, 0.3132, 0.461], ["Ti", 0.2516, 0.0878, 0.6743], ["O", 0.3084, 0.9401, 0.8538], ["O", 0.6794, 0.5957, 0.8848], ["O", 0.6282, 0.6315, 0.9846], ["Ta", 0.7417, 0.9987, 0.9026], ["O", 0.0858, 0.444, 0.8448], ["O", 0.4869, 0.8081, 0.9551], ["Ta", 0.9565, 0.4908, 0.8133], ["O", 0.6388, 0.0402, 0.5966], ["O", 0.6532, 0.515, 0.6276], ["O", 0.9427, 0.8621, 0.7485], ["O", 0.5466, 0.6273, 0.8165], ["O", 0.1044, 0.6657, 0.8796], ["Ti", 0.1092, 0.6121, 0.7204], ["O", 0.0463, 0.7253, 0.9625], ["O", 0.4207, 0.6411, 0.6178], ["O", 0.6191, 0.6269, 0.4355], ["O", 0.2489, 0.5814, 0.6777], ["O", 0.3573, 0.4518, 0.5672], ["Ti", 0.8974, 0.8367, 0.5002], ["O", 0.1336, 0.6121, 0.5968], ["O", 0.2774, 0.7799, 0.9102], ["O", 0.1046, 0.0039, 0.6817], ["O", 0.1102, 0.4797, 0.5307], ["O", 0.4604, 0.9689, 0.4642], ["Ti", 0.9207, 0.7717, 0.8002], ["O", 0.9722, 0.9506, 0.4667], ["Ta", 0.274, 0.5458, 0.6183], ["Ta", 0.3834, 0.8587, 0.5038], ["O", 0.8008, 0.2702, 0.9001], ["O", 0.8771, 0.8757, 0.9891], ["O", 0.4454, 0.1355, 0.7885], ["Ta", 0.1145, 0.2751, 0.7541], ["O", 0.119, 0.1198, 0.4337], ["Ti", 0.4492, 0.536, 0.5242], ["O", 0.6077, 0.552, 0.543], ["Ti", 0.6602, 0.8897, 0.5707], ["O", 0.8068, 0.8902, 0.5437], ["Ti", 0.8268, 0.5486, 0.6627], ["Ti", 0.0999, 0.3395, 0.4997], ["O", 0.2556, 0.3761, 0.6304], ["Ta", 0.6509, 0.7361, 0.8501], ["O", 0.3885, 0.6823, 0.5233], ["Ti", 0.5257, 0.2654, 0.7653], ["O", 0.3579, 0.2361, 0.879], ["O", 0.3569, 0.6294, 0.7492], ["Ta", 0.0811, 0.9529, 0.7371], ["O", 0.1867, 0.2533, 0.5492], ["Ta", 0.3104, 0.2703, 0.584], ["O", 0.4911, 0.4972, 0.684], ["O", 0.559, 0.3925, 0.9226], ["O", 0.7473, 0.8355, 0.8948], ["Ta", 0.9692, 0.2032, 0.9014], ["Ti", 0.3591, 0.9928, 0.8018], ["Ti", 0.3961, 0.5695, 0.8067], ["O", 0.2326, 0.3019, 0.4658], ["Ti", 0.1963, 0.7906, 0.8527], ["O", 0.4561, 0.2179, 0.5534], ["O", 0.2956, 0.1355, 0.6226], ["O", 0.5678, 0.2761, 0.6265], ["O", 0.9649, 0.2412, 0.5147], ["O", 0.7822, 0.4744, 0.9525], ["O", 0.7081, 0.1711, 0.525], ["O", 0.3169, 0.9887, 0.9522], ["O", 0.0148, 0.6212, 0.7722], ["O", 0.7397, 0.0713, 0.8475], ["O", 0.9194, 0.0396, 0.9065], ["O", 0.2884, 0.9432, 0.5359], ["Ta", 0.5069, 0.2227, 0.9034], ["O", 0.753, 0.8152, 0.8102], ["O", 0.9397, 0.2135, 0.8406], ["O", 0.2221, 0.5255, 0.9547], ["O", 0.5443, 0.8681, 0.5352], ["O", 0.4619, 0.4793, 0.4703], ["O", 0.132, 0.2493, 0.8921], ["O", 0.6913, 0.2537, 0.7793], ["O", 0.5584, 0.0532, 0.8988], ["O", 0.1355, 0.1235, 0.9843], ["O", 0.8754, 0.5704, 0.605], ["O", 0.8078, 0.4191, 0.8403], ["O", 0.0297, 0.1225, 0.7506], ["O", 0.7725, 0.3981, 0.6815], ["Ti", 0.3548, 0.4916, 0.7199], ["O", 0.2738, 0.7961, 0.461], ["Ti", 0.2277, 0.3328, 0.8531], ["O", 0.432, 0.4155, 0.7682], ["O", 0.431, 0.8702, 0.7724], ["O", 0.1221, 0.6225, 0.4338], ["O", 0.7231, 0.6569, 0.6844], ["O", 0.1812, 0.4492, 0.7368], ["Ti", 0.8174, 0.3048, 0.5144], ["Ta", 0.6156, 0.1942, 0.5734], ["Ta", 0.5675, 0.6679, 0.6508], ["O", 0.7218, 0.0339, 0.9602], ["O", 0.736, 0.3341, 0.5737], ["O", 0.0066, 0.4206, 0.4592], ["O", 0.5397, 0.2659, 0.7108], ["O", 0.3355, 0.4616, 0.8452], ["O", 0.6393, 0.7749, 0.6132], ["O", 0.9837, 0.5846, 0.6878], ["Ti", 0.7373, 0.5015, 0.5732], ["O", 0.3726, 0.3736, 0.9894], ["O", 0.2859, 0.6956, 0.821], ["O", 0.5186, 0.8232, 0.8698], ["O", 0.9682, 0.2687, 0.9572], ["Ti", 0.6088, 0.3701, 0.6694], ["Ti", 0.408, 0.8928, 0.9146], ["Ti", 0.0024, 0.5783, 0.556], ["O", 0.3445, 0.9686, 0.6974], ["O", 0.6242, 0.1272, 0.4355], ["O", 0.4807, 0.7592, 0.6915], ["O", 0.0489, 0.8425, 0.826]]}, "definitions": "The barrier for holes is the channel's valence edge less the insulator's, and that for electrons is the insulator's conduction edge less the channel's. By our own rule, the glass's valence edge passes over one filled level for every 20 anions, which in oxides usually puts it 0.2 to 0.7 eV under the highest, and with nitrogen can put it further. Its conduction edge passes over up to as many empty levels that are spread over fewer than ten atoms.", "notes_on_the_results": {"why_null": "Most of this design's stacks have no gap, so charge can cross their interfaces and pin the line-up. The mean barriers are left null, as are those of each stack with no gap."}, "run_times": ["r²SCAN and HSE06 on the channel's crystal in our DFT code (8 atoms): 26 s on 16 vCPUs (Intel Xeon).", "melt, quench and vibrations of the glass with PET-MAD, 6 runs (96 atoms): 2,387 to 5,076 s each on 4 vCPUs (AMD EPYC).", "r²SCAN relaxation of the glass in our DFT code, 6 runs (96 atoms): 138 to 1,057 s each on 16 vCPUs (AMD EPYC, Intel Xeon).", "levels of the glass in our DFT code, once with HSE06 and twice with dielectric-dependent PBE0, 6 runs (96 atoms): 223 to 655 s each on 16 vCPUs (AMD EPYC, Intel Xeon).", "melt and quench of the insulator on the channel with PET-MAD, 10 runs (216 atoms): 521 to 1,185 s each on 16 vCPUs (AMD EPYC, Intel Xeon).", "r²SCAN relaxation of the stack in our DFT code, 10 runs (216 atoms): 152 to 399 s each on 16 vCPUs (AMD EPYC, Intel Xeon)."]}